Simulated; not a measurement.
{"material": "amorphous SiO₂/largely crystalline HfO₂ with an oxide layer of 50% Ag and 50% V", "family": "dipole layers between amorphous silica and largely crystalline hafnia", "design": {"dopant": "Ag", "codopant": "V", "share": 50}, "added_cations_1e14_per_cm2": {"Ag": 3.63, "V": 3.63}, "method": "Learned potentials made this structure. NEP89 quenched the two films, and PET-MAD relaxed them, and then, with every mass set to 25 u, melted the middle of the stack at 5000 K, held it at 3200 K for 4.5 ps, cooled it to 1400 K in 9 ps and then to 100 K, and relaxed it. r²SCAN at 500 eV (PAW, Γ point, dipole correction) then relaxed it for up to 12 steps, towards 0.12 eV/Å. Atoms tagged 0 stayed where the potentials put them, and those tagged 2 moved as one body. The undoped stacks' and crystalline oxides' values were calculated beforehand in the DFT code, with the same PAW files. A threshold shift is the vacuum step of a blank, which is the same stack with a layer of HfO₂, less this stack's.", "check_against_measurements": "This method missed its check: for six elements, differences between mean shifts were 0.32 V off, where 0.25 was allowed and predicting no change gives 0.44. That supports a large change's direction, and not its size. The other quantities are unchecked. No measured shift was compared for Ag. No measured shift was compared for V.", "limits": "There is no silicon channel, gate metal or fixed charge, and the layer was put at the interface by hand. The potentials have no explicit long-range electrostatics. PET-MAD's energies favour large dipoles more than r²SCAN's do, so it probably exaggerates differences between layers. The slab's free faces can set its gap. The melt's height is fixed by an assumed volume for each oxide, which the added thickness mostly repeats.", "note": "This is one small glass. Its step scatters from glass to glass by 0.6 to 1.2 V, depending on the layer, so only the mean of many is a prediction. A state's shares are as the DFT code divides it among the atoms, and another division would give other shares.", "zero_of_the_shifts": "The blank only adds HfO₂ to HfO₂, which should shift nothing, yet its vacuum step lies 0.26 ± 0.05 V from that of the stack with no layer, for an unknown cause. So the zero of these shifts is unsure by about that much, and those from the blank were mostly more negative than the measured ones.", "threshold_shift_of_all_cells_V": {"mean": -0.588, "standard_error": 0.077, "cells": 123, "mean_from_the_stack_with_no_layer": -0.32}, "r2SCAN": {"vacuum_step_hafnia_less_silica_eV": -1.648, "slab_gap_eV": 2.014, "highest_filled_state_shares": {"Si": 0.02, "O": 0.4, "Hf": 0.0, "Ag": 0.55, "V": 0.03}, "lowest_empty_state_shares": {"Si": 0.03, "O": 0.26, "Hf": 0.0, "Ag": 0.0, "V": 0.71}, "threshold_shift_V": -0.205, "largest_force_left_eV_per_angstrom": 0.085, "dopants": {"Ag": {"effective_coordination_number": 3.77, "oxygen_bond_angstrom": 2.344, "share_of_its_oxygens_on_Si": 0.27, "share_of_its_oxygens_on_Hf": 0.53}, "V": {"effective_coordination_number": 3.69, "oxygen_bond_angstrom": 1.701, "share_of_its_oxygens_on_Si": 0.38, "share_of_its_oxygens_on_Hf": 0.31}}, "Si_O_Si_bridges": 43, "oxygens_on_one_Si": 10, "O_O_bonds": 0}, "structure_from_the_learned_potentials": {"cell_angstrom": [10.5, 10.5, 29.0], "elements": "Si Si Si O O O O O Si O O O O O O O O O Si O Si O O O Si O O O O O Si O Si O O Si Si O Si Si Si O O O Si O O O Si O O Si O Si Si O O O O O O O O Si O O O Si Si O Si Si Hf O O Hf Hf O Hf O O O O O O Hf O Hf O Hf Hf O O Hf Hf O O O O Hf O O Hf O O O O Hf Hf Hf O Hf O O O O O Hf O O O O O Hf O Hf Hf O Hf O O O Hf O Hf O O O O O Hf O O O O O O O Ag O O Ag O Ag V V O Ag O V V O O O", "tags": "10100011001001011011010010101011010110001111011001101101000110010101100012212221222112122222121212221112112111221111212111212122111122222121112111111111111111111111", "positions_angstrom": [[5.058, 7.93, 11.222], [5.356, 6.507, 5.783], [5.372, 1.899, 9.149], [4.18, 5.397, 5.622], [1.628, 4.806, 5.55], [1.114, 8.47, 7.717], [5.172, 3.138, 10.147], [7.048, 4.815, 10.899], [8.049, 5.33, 5.995], [6.78, 2.412, 8.448], [9.86, 1.197, 13.128], [6.089, 2.103, 5.931], [2.906, 4.525, 7.846], [3.357, 2.058, 11.962], [0.042, 10.028, 5.918], [8.524, 2.704, 11.214], [5.547, 6.563, 11.93], [6.75, 5.894, 5.19], [3.004, 5.584, 9.094], [5.671, 9.231, 11.987], [1.043, 8.726, 6.125], [5.541, 8.03, 9.675], [2.514, 9.02, 5.565], [9.442, 9.755, 8.251], [0.717, 1.719, 9.424], [4.476, 9.098, 7.469], [3.414, 7.861, 11.149], [7.927, 3.803, 6.503], [2.735, 10.213, 11.669], [8.487, 1.21, 6.7], [8.56, 4.27, 10.729], [2.254, 1.238, 9.632], [0.017, 8.71, 8.875], [9.862, 4.934, 11.47], [3.513, 2.834, 5.909], [3.322, 0.92, 10.797], [9.146, 1.259, 11.645], [0.571, 7.324, 5.464], [4.574, 1.642, 6.282], [4.758, 7.742, 8.303], [6.009, 8.809, 15.005], [10.212, 0.908, 10.452], [4.821, 0.708, 10.178], [6.872, 9.958, 14.2], [0.358, 5.767, 5.903], [0.653, 3.249, 9.897], [0.945, 8.861, 10.261], [5.62, 6.753, 7.366], [9.351, 6.058, 8.429], [1.666, 5.587, 10.019], [8.895, 4.713, 9.204], [4.083, 9.208, 5.888], [4.321, 5.379, 10.026], [0.88, 4.483, 10.97], [9.804, 0.37, 7.122], [9.629, 7.398, 9.254], [4.896, 7.964, 5.164], [0.142, 5.61, 7.524], [4.504, 1.344, 7.887], [7.948, 0.147, 11.752], [5.04, 4.233, 12.464], [0.369, 1.413, 7.827], [4.37, 0.25, 5.464], [5.439, 4.591, 10.886], [9.456, 5.36, 5.168], [1.652, 8.329, 12.965], [3.315, 7.041, 8.469], [2.078, 8.753, 11.438], [6.613, 10.374, 12.649], [8.207, 6.273, 7.315], [3.06, 4.377, 6.223], [7.349, 2.369, 6.911], [6.173, 7.626, 18.301], [9.849, 5.247, 23.78], [6.353, 8.054, 23.836], [8.2, 10.405, 19.698], [1.103, 9.205, 23.404], [9.851, 10.497, 23.781], [8.1, 3.955, 23.409], [6.434, 8.629, 16.554], [1.101, 7.735, 22.014], [1.1, 5.211, 21.822], [2.85, 5.248, 23.776], [2.314, 3.337, 16.693], [7.986, 1.189, 18.159], [2.851, 1.372, 22.306], [6.46, 7.435, 14.279], [8.103, 9.204, 23.409], [6.348, 2.805, 23.836], [6.35, 1.368, 22.311], [1.1, 3.955, 23.404], [8.099, 2.484, 22.022], [6.402, 3.927, 20.049], [2.852, 6.621, 22.306], [8.14, 5.168, 19.589], [4.609, 10.461, 21.823], [4.584, 6.332, 18.086], [2.852, 8.057, 23.831], [4.606, 5.212, 21.824], [4.601, 3.955, 23.406], [2.855, 6.365, 20.121], [1.613, 0.413, 14.766], [1.018, 5.146, 19.779], [8.102, 7.734, 22.02], [9.924, 9.433, 15.091], [6.3, 6.418, 20.122], [8.1, 5.208, 21.826], [0.93, 10.48, 19.662], [2.795, 7.538, 18.169], [2.459, 9.072, 14.699], [4.604, 7.736, 22.018], [9.849, 1.369, 22.309], [1.86, 8.831, 19.266], [9.822, 1.447, 16.036], [4.71, 1.142, 18.167], [2.672, 3.806, 19.694], [8.1, 10.459, 21.826], [6.356, 2.526, 18.635], [6.35, 5.245, 23.783], [9.77, 1.211, 20.215], [9.749, 9.449, 18.983], [7.895, 6.505, 18.059], [1.099, 10.46, 21.822], [9.656, 2.416, 17.95], [9.854, 8.057, 23.832], [4.733, 10.334, 19.679], [4.605, 9.205, 23.407], [1.099, 2.484, 22.015], [3.011, 2.371, 18.348], [5.905, 1.351, 12.737], [6.336, 1.162, 20.2], [10.031, 3.86, 19.396], [6.352, 6.619, 22.31], [4.602, 2.486, 22.017], [9.85, 6.62, 22.308], [6.352, 10.495, 23.785], [2.852, 10.498, 23.775], [4.704, 3.62, 18.186], [2.849, 2.807, 23.83], [4.364, 8.796, 18.502], [4.585, 5.042, 19.673], [2.916, 0.927, 20.072], [9.851, 2.807, 23.833], [9.846, 6.29, 20.2], [4.159, 2.542, 14.5], [1.748, 4.181, 12.25], [7.91, 3.701, 18.032], [4.319, 5.872, 14.576], [7.854, 5.203, 16.147], [6.597, 9.173, 19.557], [2.18, 8.165, 16.364], [2.505, 6.046, 13.225], [10.143, 3.982, 16.66], [9.23, 8.33, 17.017], [1.207, 4.654, 16.49], [4.674, 2.549, 12.999], [1.45, 5.846, 17.87], [1.644, 2.721, 13.898], [1.289, 5.36, 15.048], [5.726, 5.91, 13.742], [10.331, 0.485, 14.76], [6.831, 4.813, 14.318], [1.064, 1.479, 18.262], [4.412, 9.143, 14.767]]}, "structure_after_r2SCAN": {"cell_angstrom": [10.5, 10.5, 29.0], "elements": "Si Si Si O O O O O Si O O O O O O O O O Si O Si O O O Si O O O O O Si O Si O O Si Si O Si Si Si O O O Si O O O Si O O Si O Si Si O O O O O O O O Si O O O Si Si O Si Si Hf O O Hf Hf O Hf O O O O O O Hf O Hf O Hf Hf O O Hf Hf O O O O Hf O O Hf O O O O Hf Hf Hf O Hf O O O O O Hf O O O O O Hf O Hf Hf O Hf O O O Hf O Hf O O O O O Hf O O O O O O O Ag O O Ag O Ag V V O Ag O V V O O O", "tags": "10100011001001011011010010101011010110001111011001101101000110010101100012212221222112122222121212221112112111221111212111212122111122222121112111111111111111111111", "positions_angstrom": [[5.0, 8.048, 11.21], [5.356, 6.507, 5.783], [5.361, 1.91, 9.137], [4.18, 5.397, 5.622], [1.628, 4.806, 5.55], [1.114, 8.47, 7.717], [5.135, 3.179, 10.087], [6.982, 4.94, 10.866], [8.049, 5.33, 5.995], [6.78, 2.412, 8.448], [9.654, 1.423, 13.009], [6.089, 2.103, 5.931], [2.906, 4.525, 7.846], [3.313, 2.152, 11.991], [0.042, 10.028, 5.918], [8.371, 2.77, 11.072], [5.496, 6.772, 12.04], [6.75, 5.894, 5.19], [2.975, 5.595, 9.092], [5.558, 9.4, 11.908], [1.043, 8.726, 6.125], [5.53, 8.042, 9.677], [2.514, 9.02, 5.565], [9.442, 9.755, 8.251], [0.687, 1.765, 9.41], [4.476, 9.098, 7.469], [3.36, 7.987, 11.104], [7.927, 3.803, 6.503], [2.669, 10.317, 11.729], [8.487, 1.21, 6.7], [8.484, 4.344, 10.695], [2.222, 1.295, 9.656], [0.017, 8.71, 8.875], [9.8, 4.96, 11.448], [3.513, 2.834, 5.909], [3.282, 1.011, 10.831], [9.022, 1.354, 11.514], [0.571, 7.324, 5.464], [4.574, 1.642, 6.282], [4.758, 7.742, 8.303], [5.767, 9.192, 14.916], [10.143, 0.972, 10.4], [4.767, 0.768, 10.195], [6.8, 10.134, 14.06], [0.358, 5.767, 5.903], [0.616, 3.295, 9.875], [0.917, 8.965, 10.23], [5.62, 6.753, 7.366], [9.351, 6.058, 8.429], [1.623, 5.619, 9.993], [8.852, 4.728, 9.177], [4.083, 9.208, 5.888], [4.276, 5.436, 10.068], [0.826, 4.524, 10.951], [9.804, 0.37, 7.122], [9.648, 7.388, 9.265], [4.896, 7.964, 5.164], [0.142, 5.61, 7.524], [4.504, 1.344, 7.887], [7.856, 0.215, 11.584], [4.992, 4.321, 12.425], [0.369, 1.413, 7.827], [4.37, 0.25, 5.464], [5.401, 4.592, 10.844], [9.456, 5.36, 5.168], [1.498, 8.463, 12.89], [3.315, 7.041, 8.469], [2.022, 8.854, 11.404], [6.54, 10.523, 12.514], [8.207, 6.273, 7.315], [3.06, 4.377, 6.223], [7.349, 2.369, 6.911], [5.543, 8.266, 18.131], [9.179, 5.913, 23.453], [5.683, 8.72, 23.509], [7.526, 11.064, 19.369], [0.433, 9.871, 23.078], [9.181, 11.163, 23.454], [7.43, 4.62, 23.082], [6.068, 9.325, 16.489], [0.431, 8.401, 21.687], [0.43, 5.876, 21.495], [2.18, 5.913, 23.449], [1.736, 3.993, 16.328], [7.315, 1.808, 17.797], [2.181, 2.037, 21.979], [6.14, 7.669, 14.504], [7.433, 9.87, 23.082], [5.678, 3.47, 23.51], [5.68, 2.034, 21.984], [0.43, 4.621, 23.077], [7.429, 3.149, 21.696], [5.75, 4.57, 19.688], [2.182, 7.287, 21.979], [7.521, 5.761, 19.273], [3.939, 11.126, 21.496], [3.975, 6.962, 17.807], [2.182, 8.723, 23.504], [3.936, 5.877, 21.497], [3.931, 4.62, 23.079], [2.18, 7.036, 19.799], [1.318, 0.82, 14.706], [0.359, 5.798, 19.457], [7.432, 8.4, 21.693], [9.59, 9.849, 15.032], [5.63, 7.054, 19.854], [7.43, 5.874, 21.499], [0.264, 11.148, 19.344], [2.2, 8.152, 17.892], [2.268, 9.554, 14.417], [3.934, 8.401, 21.691], [9.179, 2.034, 21.982], [1.202, 9.552, 18.8], [9.386, 1.93, 15.831], [4.031, 1.773, 17.827], [2.017, 4.464, 19.378], [7.43, 11.124, 21.499], [5.702, 3.181, 18.249], [5.68, 5.911, 23.456], [9.083, 1.896, 19.867], [9.084, 10.088, 18.734], [7.261, 7.14, 17.841], [0.429, 11.126, 21.495], [8.991, 3.023, 17.619], [9.184, 8.722, 23.505], [4.083, 11.007, 19.362], [3.935, 9.871, 23.08], [0.429, 3.15, 21.688], [2.359, 3.013, 18.04], [5.883, 1.523, 12.619], [5.667, 1.851, 19.855], [9.39, 4.514, 19.058], [5.682, 7.284, 21.983], [3.932, 3.151, 21.69], [9.18, 7.286, 21.981], [5.682, 11.161, 23.458], [2.182, 11.163, 23.448], [4.034, 4.262, 17.87], [2.179, 3.473, 23.503], [3.747, 9.426, 18.232], [3.935, 5.663, 19.358], [2.265, 1.597, 19.767], [9.181, 3.472, 23.506], [9.202, 6.938, 19.882], [4.177, 2.641, 14.521], [1.697, 4.25, 12.233], [7.293, 4.325, 17.704], [4.118, 5.86, 14.535], [7.898, 6.139, 15.842], [5.923, 9.832, 19.371], [1.871, 8.602, 15.993], [2.375, 6.178, 13.195], [9.56, 4.556, 16.301], [8.73, 8.758, 16.8], [0.593, 5.306, 16.148], [4.637, 2.67, 12.996], [0.789, 6.486, 17.541], [1.632, 3.138, 14.102], [0.654, 6.045, 14.724], [5.558, 6.113, 13.798], [10.029, 0.88, 14.682], [6.696, 5.031, 14.292], [0.429, 2.165, 17.985], [4.222, 9.576, 14.527]]}, "run_times": ["melt and quench of 2 cells with the learned potential PET-MAD, 64 runs (164 atoms): 2,254 to 5,257 s each on 4 vCPUs (AMD EPYC, Intel Xeon).", "r²SCAN relaxation, 126 runs (164 atoms): 85 to 1,202 s each on 16 vCPUs (AMD EPYC, Intel Xeon).", "HSE06 single point, 4 runs (164 atoms): 884 to 1,703 s each on 16 vCPUs (Intel Xeon)."]}